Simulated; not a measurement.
{"material": "amorphous Si₅₆N₄₄ at 2.637 g/cm³", "family": "covalent amorphous films", "design": {"base": "Si", "second": "N", "second_percent": 44, "third": null, "third_percent": 0, "fourth": null, "fourth_percent": 0, "packing": 94}, "nominal_atomic_percent": {"N": 44.0, "Si": 56.0}, "method": "One cell of this glass, which learned potentials quenched from the melt and DFT then relaxed. One cell's values scatter about the glass's. Springs hindered gas molecules from forming while it was hot, and where there is Si they also hinder any O from bonding to C or H. The density is an input. So fast a quench leaves far more dangling bonds than a real film has, and the composition may really crystallise or unmix. VASP then calculated the cells in r²SCAN+rVV10 at one k-point, without spin. A cell counts as relaxed if no force is over 0.15 eV/Å. A learned potential proposes how the ions follow a strain or a field, and directions in which it slides are pinned. That can leave one cell's modulus a fifth too high. The moduli are Voigt's averages, an upper bound. Neighbours are counted within 0.4 Å of the sum of their covalent radii but not across four-membered rings, and their means are over the atoms other than hydrogen. The mean bond length averages each kind of bond's median, and leaves out bonds to hydrogen. The formation energy is from the elements' crystals and molecules, whose runs had their own cutoff and k-meshes, with no correction. The electrons' responses are plain r²SCAN's. The spectrum is of independent electrons on a finer mesh, with the empty bands raised by HSE06's shift. The index is at 633 nm, from ε∞ in a finite field, with that spectrum's dispersion. A defect's absorption can pull a cell's index below √ε∞.", "check_against_measurements": {"summary": "Against measurements on deposited films, at their measured densities, this method's mean error, and its root-mean-square error in a change, were: Young's modulus 15% high and 31% (9 cases, and 4 with no value); index 31% high and 76% (10 cases, and 7 with no value); dielectric constant κ 4% low and 23% (13 cases, and 1 with no value). Over amorphous materials of all sorts, they were 1% high and 2% for 50 bond lengths, and 1% high and 13% for 53 coordination numbers. The index did no better than predicting no change. No formation energy or thermal conductivity was compared.", "properties": {"Young's modulus": {"bar": "missed, with an error in a change of 31%, against a bar of 22% and 143% for predicting no change", "least_change_taken_as_resolved": "37%"}, "dielectric constant κ": {"bar": "missed, with an error in a change of 23%, against a bar of 15% and 40% for predicting no change", "least_change_taken_as_resolved": "27%"}, "mean bond length": {"bar": "missed, with an error in a change of 2.7% among films, against a bar of 2% and 22% for predicting no change", "least_change_taken_as_resolved": "4%"}, "mean coordination number": {"bar": "missed, with an error in a change of 13% (15% among films), against a bar of 10% and 69% for predicting no change", "least_change_taken_as_resolved": "17%"}}, "failed": {"refractive index": "an error in a change of 76%, against a bar of 3.5% and 18% for predicting no change"}}, "atoms_in_the_cell": {"N": 44, "Si": 56}, "density_g_per_cm3": 2.637, "youngs_modulus_gpa": 188.682, "mean_coordination": 3.54, "mean_bond_length_angstrom": 1.913, "formation_energy_ev_per_atom": -0.695, "pressure_gpa": -4.785, "refractive_index": 2.723, "bulk_modulus_gpa": 109.337, "shear_modulus_gpa": 77.814, "electronic_dielectric_constant": 6.658, "hse06_gap_between_levels_at_gamma_ev": 1.344, "failures": ["It gave no ions' response. The learned potential, which proposes the ions' moves, kept sliding into other minima."], "structure_from_the_learned_potential": {"cubic_cell_side_angstrom": 11.129, "positions_angstrom": {"N": [[6.021, 5.467, 3.769], [1.772, 11.091, 6.82], [9.638, 4.353, 8.135], [6.6, 3.55, 5.808], [4.783, 3.031, 3.792], [0.481, 4.683, 4.892], [2.404, 3.116, 1.001], [8.216, 6.369, 9.796], [3.394, 1.061, 2.624], [5.302, 3.598, 0.988], [6.627, 8.294, 0.171], [2.671, 3.936, 6.715], [2.033, 2.455, 4.237], [5.57, 5.858, 10.352], [10.536, 7.068, 5.882], [3.227, 8.974, 4.212], [4.253, 0.702, 8.122], [8.042, 8.163, 4.637], [1.253, 6.992, 3.588], [7.411, 3.358, 3.121], [6.871, 4.176, 8.602], [2.606, 6.68, 5.942], [7.255, 1.068, 4.592], [0.285, 2.61, 6.819], [10.052, 3.618, 2.403], [4.704, 10.008, 1.63], [7.805, 6.283, 6.852], [6.076, 7.846, 8.457], [3.485, 8.249, 0.049], [4.831, 5.591, 7.589], [4.154, 1.185, 11.066], [2.33, 10.423, 9.574], [5.03, 9.978, 9.847], [5.825, 9.919, 4.412], [8.941, 5.615, 4.038], [4.014, 9.385, 6.915], [4.043, 3.617, 9.546], [5.504, 7.9, 3.041], [5.364, 7.476, 5.729], [9.321, 3.163, 5.149], [4.226, 0.753, 5.392], [6.123, 1.136, 2.088], [7.474, 5.508, 1.366], [8.445, 2.076, 7.395]], "Si": [[1.288, 5.233, 9.693], [1.708, 8.675, 3.337], [8.785, 6.247, 0.39], [9.746, 3.065, 6.843], [0.001, 0.551, 2.145], [7.601, 0.508, 2.944], [10.033, 10.377, 0.34], [2.6, 3.707, 8.487], [10.468, 3.691, 9.638], [8.226, 5.313, 8.357], [10.968, 10.064, 3.818], [2.142, 8.091, 1.132], [1.651, 4.721, 0.869], [4.913, 6.331, 2.689], [5.304, 4.305, 4.853], [4.65, 8.851, 8.489], [6.874, 2.923, 7.402], [0.395, 10.293, 6.104], [6.659, 7.18, 9.962], [3.486, 11.059, 6.742], [3.886, 0.132, 9.707], [1.382, 3.344, 5.623], [4.605, 0.562, 1.517], [3.646, 1.802, 4.177], [8.663, 9.296, 3.295], [0.716, 7.425, 9.168], [7.681, 2.724, 4.742], [5.889, 2.804, 2.458], [7.565, 5.102, 3.057], [0.836, 2.228, 8.479], [3.949, 2.917, 0.057], [1.949, 1.991, 2.369], [0.09, 8.387, 0.021], [0.926, 6.365, 5.141], [10.452, 4.568, 0.927], [8.839, 6.764, 5.397], [2.696, 8.623, 9.645], [10.022, 10.254, 7.952], [8.306, 8.568, 0.969], [9.313, 1.974, 1.961], [10.087, 4.275, 4.058], [2.455, 6.223, 2.482], [5.996, 0.829, 7.715], [5.282, 4.755, 9.059], [5.042, 9.07, 0.219], [9.34, 1.452, 10.666], [4.649, 9.373, 3.233], [3.694, 5.27, 6.288], [8.284, 0.756, 8.555], [10.961, 8.236, 7.145], [5.787, 5.289, 0.823], [1.103, 11.059, 8.506], [3.683, 8.136, 5.715], [5.95, 0.229, 5.387], [6.336, 8.252, 4.53], [6.092, 6.757, 7.095]]}}, "structure_relaxed_by_dft": {"cubic_cell_side_angstrom": 11.129, "positions_angstrom": {"N": [[5.984, 5.442, 3.752], [1.779, 11.113, 6.836], [9.624, 4.4, 8.073], [6.613, 3.538, 5.82], [4.808, 3.004, 3.824], [0.471, 4.681, 4.88], [2.399, 3.113, 0.973], [8.192, 6.32, 9.784], [3.421, 1.095, 2.616], [5.266, 3.568, 0.993], [6.684, 8.29, 0.167], [2.652, 3.953, 6.746], [2.065, 2.484, 4.245], [5.551, 5.858, 10.357], [10.538, 7.072, 5.881], [3.218, 8.976, 4.207], [4.284, 0.69, 8.127], [8.059, 8.175, 4.599], [1.238, 7.008, 3.579], [7.395, 3.329, 3.152], [6.849, 4.186, 8.58], [2.619, 6.669, 5.914], [7.262, 1.028, 4.608], [0.29, 2.624, 6.822], [9.997, 3.604, 2.395], [4.696, 10.004, 1.635], [7.795, 6.302, 6.831], [6.078, 7.839, 8.453], [3.416, 8.316, 0.048], [4.822, 5.605, 7.579], [4.169, 1.178, 11.065], [2.352, 10.446, 9.554], [5.043, 9.959, 9.852], [5.825, 9.911, 4.401], [8.914, 5.604, 4.033], [4.013, 9.373, 6.917], [4.024, 3.621, 9.535], [5.49, 7.888, 3.028], [5.37, 7.48, 5.711], [9.32, 3.146, 5.152], [4.225, 0.728, 5.396], [6.143, 1.115, 2.094], [7.41, 5.353, 1.354], [8.455, 2.077, 7.446]], "Si": [[1.341, 5.4, 9.709], [1.692, 8.695, 3.34], [8.698, 6.051, 0.377], [9.753, 3.061, 6.843], [0.142, 0.641, 2.176], [7.61, 0.489, 2.95], [10.81, 10.8, 0.119], [2.548, 3.768, 8.522], [10.604, 3.947, 9.529], [8.203, 5.326, 8.317], [10.998, 10.102, 3.812], [2.078, 8.103, 1.136], [1.61, 4.704, 0.854], [4.867, 6.323, 2.698], [5.315, 4.283, 4.872], [4.648, 8.837, 8.492], [6.873, 2.904, 7.416], [0.37, 10.362, 6.119], [6.661, 7.17, 9.957], [3.484, 11.048, 6.756], [3.908, 0.131, 9.713], [1.383, 3.351, 5.63], [4.618, 0.557, 1.515], [3.664, 1.796, 4.194], [8.692, 9.305, 3.261], [0.668, 7.573, 9.227], [7.685, 2.691, 4.751], [5.883, 2.787, 2.467], [7.537, 5.056, 3.062], [0.789, 2.262, 8.507], [3.935, 2.903, 0.045], [1.99, 2.047, 2.385], [10.957, 8.482, 0.109], [0.917, 6.364, 5.13], [10.416, 4.447, 0.871], [8.843, 6.768, 5.383], [2.688, 8.655, 9.609], [10.01, 10.282, 7.922], [8.377, 8.24, 1.033], [9.355, 1.912, 2.026], [10.069, 4.269, 4.054], [2.404, 6.222, 2.459], [6.008, 0.806, 7.723], [5.265, 4.764, 9.052], [5.038, 9.062, 0.227], [9.117, 1.094, 10.874], [4.636, 9.36, 3.231], [3.689, 5.267, 6.284], [8.286, 0.742, 8.594], [10.95, 8.27, 7.139], [5.734, 5.257, 0.832], [1.092, 11.092, 8.527], [3.684, 8.134, 5.703], [5.947, 0.203, 5.393], [6.344, 8.25, 4.508], [6.089, 6.766, 7.077]]}}, "run_times": ["melt and quenches on learned NEPs in LAMMPS, and an anneal on PET-MAD-S 1.6, 6 runs (100 atoms): 2,370 to 2,580 s each on 4 vCPUs (Intel Xeon).", "r²SCAN+rVV10 relaxation in VASP, 6 runs (100 atoms): 295 to 1,048 s each on 16 vCPUs (AMD EPYC, Intel Xeon).", "r²SCAN response to a field in VASP, 4 runs (100 atoms): 718 to 1,931 s each on 16 vCPUs (AMD EPYC, Intel Xeon).", "r²SCAN+rVV10 force constants in VASP, 3 runs (100 atoms): 451 to 1,068 s each on 16 vCPUs (AMD EPYC, Intel Xeon).", "r²SCAN+rVV10 elastic constants in VASP, 6 runs (100 atoms): 602 to 1,130 s each on 16 vCPUs (AMD EPYC, Intel Xeon).", "HSE06 levels in VASP, 4 runs (100 atoms): 103 to 436 s each on 16 vCPUs (AMD EPYC).", "r²SCAN optical spectrum in VASP, 4 runs (100 atoms): 268 to 978 s each on 16 vCPUs (AMD EPYC, Intel Xeon).", "r²SCAN response to a field in VASP (again, by damped steps, as the Born charges had missed their sum rule), 2 runs (100 atoms): 1,747 to 3,431 s each on 16 vCPUs (AMD EPYC).", "r²SCAN+rVV10 force constants in VASP, with no result: 230 s on 16 vCPUs (Intel Xeon)."]}